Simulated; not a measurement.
{"formula": "NiIr5", "space_group": "Amm2", "property": "magnetic moments under pressure", "method": {"name": "r²SCAN, from cells of slightly less and more volume with the shape and atoms relaxed, at 0 K", "program": "dft", "known_error": "In our tests of r²SCAN on three strongly magnetic metals, the net moment's fall with pressure was within 12% of the measured one in two of them, but three times too small in YFe₂, and in 29 crystals whose d ln m/d ln V was 1 or more, another meta-GGA found no magnetic order in half, and typically differed by a factor of two in the rest."}, "notes": ["The values leave out spin–orbit coupling.", "The remaining notes are on the crystal's structure and ground state.", "r²SCAN can give a metal moments that are too large, or that the real one lacks, and can choose the wrong order."], "structure": {"cell": {"a": 4.347, "b": 2.718, "c": 13.965}, "sites": [["Ni", "2a", 0, 0, 0], ["Ir", "2a", 0, 0, 0.3356], ["Ir", "2a", 0, 0, 0.6628], ["Ir", "2b", 0.5, 0, 0.1068], ["Ir", "2b", 0.5, 0, 0.4459], ["Ir", "2b", 0.5, 0, 0.7787]], "relaxed_in": "r²SCAN", "starting_structure": "a calculated one from the Alexandria database"}, "values": {"log_moment_slope_with_log_volume": 3.78, "hydrostatic_bulk_modulus_GPa": 341}, "ground_state": {"method": "r²SCAN", "program": "dft", "energy_above_hull_meV_per_atom": 83, "magnetic_order": "antiferromagnetic"}, "notes_on_the_results": {"notes": ["With 2% less and more volume (steps of 0.02 in ln V), and the shape and atoms relaxed, in the same magnetic order, the pressure changes by +7.17 and −6.48 GPa, which is a bulk modulus of 341 GPa. Each 1% of volume changes a by 0.30%, b by 0.34% and c by 0.37%.", "The integral of the spin density's size, which is 0.28 μB per atom, changes by −7.66% when squeezed and by +7.47% when stretched, so d ln m/d ln V is 3.78.", "The remaining notes are on the crystal's structure and ground state.", "Another structure of this formula, one from Alexandria in space group Pmmn, lies 46 meV per atom below the crystal."]}, "run_times": {"this_property": ["r²SCAN relaxation in a fixed cell, 6 runs (12 atoms, 540 k-points, spin-polarised): from 73 s (2 steps) to 3.0 min (4 steps) on 16 vCPUs (Intel Xeon), summing to 13 min."]}}